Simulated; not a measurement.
{"formula": "CaFeSn(PO4)3", "space_group": "R3c", "property": "Mössbauer parameters", "of": {"nucleus": "119Sn"}, "method": {"name": "r²SCAN", "program": "dft", "known_error": "In our tests its isomer shifts missed 27 measured ones by 0.12 mm/s on average, and its splittings were typically a quarter off, and too large for tin(II)."}, "notes": ["Those differ slightly, which adds to the error of any difference between the runs, and can by itself fail a check.", "The parameters are for atoms at rest. Velocities are for the γ ray of 23.87 keV. They are calculated without the U, on the structure and in the magnetic order that r²SCAN+U gave. The splitting has the sign of eQVzz, for the excited level's tabulated quadrupole moment Q of −132 mb (Stone, IAEA, INDC(NDS)-0833, 2021).", "The hyperfine field rests on the calculated magnetic order, leaves out its orbital and dipolar parts, and isn't given as a value. At Sb in Pd₂MnSb it was 15% too large (Phys. Rev. C 13, OSTI 7362589).", "The isomer shift is against CaSnO₃ or SnO₂, from the density at the nucleus by a straight line that is fitted to the measured shifts of 27 sites. How well it ranks similar crystals hasn't been tested.", "Spin–orbit coupling is left out, which can move the gradients at and beside Sn. In our tests it moved some heavy elements' by next to nothing, and Bi's in Bi₂Se₃ by over half.", "The gradients are those of the magnetic state, whose order, uneven filling of the orbitals or slight distortion can give a site a gradient or an asymmetry that the structure's symmetry forbids.", "The remaining notes are on the crystal's structure and ground state.", "In our tests on oxides, the gap in r²SCAN with a U missed measured ones by 0.5 eV on average, and was about as often too wide as too narrow.", "r²SCAN+U can choose the wrong magnetic order, or give one to a crystal that really has none."], "structure": {"cell": {"a": 8.639, "c": 21.997}, "sites": [["Ca", "6a", 0, 0, -0.0001], ["Fe", "6a", 0, 0, 0.1445], ["Sn", "6a", 0, 0, 0.35], ["P", "18b", 0.0013, 0.2936, 0.246], ["O", "18b", 0.0072, 0.1973, 0.1894], ["O", "18b", 0.0172, 0.184, 0.9134], ["O", "18b", 0.1423, 0.4566, 0.9719], ["O", "18b", 0.1686, 0.4789, 0.2472]], "relaxed_in": "r²SCAN+U (U = 2.5 eV on Fe)", "starting_structure": "a calculated one from the Materials Project"}, "values": {"sites": {"Sn": {"isomer_shift_mm_per_s": -0.28, "quadrupole_splitting_mm_per_s": -0.03, "Vzz_1e21_V_per_m2": 0.31, "asymmetry": 0, "Vzz_axis": "along c", "contact_hyperfine_field_T": null}}}, "ground_state": {"method": "r²SCAN+U", "program": "dft", "energy_above_hull_meV_per_atom": 0, "magnetic_order": "antiferromagnetic"}, "notes_on_the_results": {"notes": ["At Sn the calculation gives a contact hyperfine field of size 0.1 T.", "By Löwdin's projections, Sn's valence shell holds 0.74 s and 1.38 p electrons, of which the p orbital along the axis of Vzz holds 0.46 electrons, and the two across it 0.46 each on average. These counts move charge from anions to cations, so they compare only between sites with like neighbours, and to about 0.03 electron. In our tests an imbalance of under 0.2 electron followed the gradient poorly. In a few test crystals an s electron was worth about +3.6 mm/s of shift, and a p electron −0.4."]}, "run_times": {"this_property": ["r²SCAN single point, 2 runs (36 atoms, spin-polarised): 21 s (3×3×3 k-mesh) and 57 s (108 k-points) on 16 vCPUs (AMD EPYC).", "r²SCAN single point with electric field gradients (36 atoms, 108 k-points, spin-polarised): 80 s on 16 vCPUs (AMD EPYC).", "r²SCAN single point (36 atoms, 108 k-points, spin-polarised): 86 s on 16 vCPUs (AMD EPYC).", "Together these used 65 vCPU-minutes."]}}